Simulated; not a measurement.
{"property": "binding energies and charge levels of a defect pair", "host": "wurtzite AlN", "formula": "AlN", "space_group": "P6_3mc", "defect": "B on a site of Al next to B on a site of Al", "symbol": "B_Al–B_Al", "method": "The defects' values and the gaps are calculated by DFT, and not measured. The main ones are the hybrid HSE06's, with PBE0's and r²SCAN's beside them where those were obtained. The program is the DFT code (and for some runs version 0.2.0), a plane-wave PAW code, at 420 eV, with one mean-value k-point in each supercell. In every functional the cell is held at r²SCAN's lattice, and the host's sites and the distances between them are r²SCAN's. At each charge r²SCAN relaxed many starts in the small cell (sites, bonds made or broken, spins and random moves), and the best of those in the main cell. HSE06 then relaxed the best few at the charges that might be stable, with further starts where a carrier might settle on one atom. PBE0, whose gap is wider, relaxed HSE06's lowest states again. Charged cells have Kumagai and Oba's correction (Phys. Rev. B 89, 195205), by our own code, with the static permittivity. Band edges are the perfect crystal's in the same functional, a hybrid's from a coarse mesh plus r²SCAN's change to a fine one, and they aren't shifted to the measured gap. As a check of the size, r²SCAN's lowest structures were relaxed again in the large cell. There is no spin–orbit coupling, dispersion term or vibrational energy. Each run's spin is collinear and fixed. Open shells with no net spin were tried only on dangling bonds in a covalent crystal, or where some moments had turned over by themselves. Holes on separate anions were mostly tried only with parallel spins, so their net spin is undecided.", "known_error": "Against 60 measured levels of pairs, most of them in Si and none a deep one in an oxide, this method's HSE06 missed by 0.09 eV on average and by at most 0.42, so close levels or spins may be in the wrong order, and 14 of the 60 came out metastable or at or beyond a band's edge. Against 18 measured binding energies HSE06 missed by 0.21 eV on average and by at most 0.74, nearly always binding too strongly. Other functionals' values weren't checked against measurements. Levels in wide-gap oxides and nitrides are probably less sure, since they move with the share of exact exchange. The large cell moved about 95% of r²SCAN's levels and bindings by 0.09 eV or less, though it tends to move a layered host's further. Searching 61 defects again, with three times the random moves, found a lower state in HSE06 for 5 of them, by 0.2 to 0.5 eV, and at 7 of 183 stable charges.", "definitions": "The two parts are nearest neighbours of their kinds of site, and an interstitial lies beside its partner or on an atom beside it. A binding energy is the separate parts' energy less the pair's, so it's positive where they attract. At a fixed charge the parts share it in the cheapest way that their counted states allow, which may leave a hole (h⁺) or an electron (e⁻) to the crystal. At a given Fermi level each has its own stable charge, and electrons come and go at that level. A neutral defect is the lowest of its neutral state and its charged ones with their carriers given to the crystal, at the band's edge or self-trapped. Each charge has the lowest sites, shape and spin that were found for it, so a level may join states on unlike sites. Levels are thermodynamic. Stable charges, structures and unlabelled values are HSE06's. A level at or just beyond an edge is of a localised state, and may lie inside the real gap, above all where HSE06's is too narrow. Another functional's values are for the same charges, from its own valence band, and may lie outside its own gap. They're left out where no such state was obtained in it, or its lowest isn't counted. A state isn't counted if a carrier has over 30% of its weight spread on the far half of the atoms, so shallow, hydrogen-like levels are missing, and such a donor or acceptor shows as charged across the gap. Nor is one in which the host breaks down at an extreme charge, by joining its anions with more holes than the parts bring or by further atoms leaving their sites, though most that have a milder charge's shape do count, as do most pairs with v_O at +2. Such states weren't searched in full. A state's energy is its cell's less the perfect cell's, with its electrons exchanged at the valence band's top and no reservoir for its atoms. Its nearest atoms are in Å from its middle. An atom's moment is the spin in its share of the cell, which can be a neighbour's dangling bond's. A small v is a vacancy.", "notes_with_values_in_HSE06_unless_they_name_another_method": ["Some of these results are doubtful; see the notes after them."], "band_gap_eV": {"HSE06": 5.6, "PBE0": 6.32, "r2SCAN": 4.88}, "binding_energies": {"at_fixed_charge": [{"reaction": "B_Al(0) + B_Al(+1) → B_Al–B_Al(+1)", "binding_eV": {"HSE06": 0.68, "PBE0": 0.68, "r2SCAN": 0.69, "r2SCAN_in_the_large_cell": 0.66}}, {"reaction": "B_Al(0) + B_Al(0) → B_Al–B_Al(0)", "binding_eV": {"HSE06": -0.11, "PBE0": -0.11, "r2SCAN": -0.09, "r2SCAN_in_the_large_cell": -0.07}}, {"reaction": "B_Al(0) + B_Al(0) + 2 e⁻ → B_Al–B_Al(-2)", "binding_eV": {"HSE06": 0.83}}], "by_fermi_level_in_HSE06": [{"fermi_level": "the valence band's top", "reaction": "B_Al(+1) + B_Al(+1) + e⁻ → B_Al–B_Al(+1)", "doubt": "Undecided, since in HSE06 it would move by +0.5 eV with the rearranged states that aren't counted.", "binding_eV": {"HSE06": 0.14}}, {"fermi_level": "mid-gap", "reaction": "B_Al(0) + B_Al(0) → B_Al–B_Al(0)", "binding_eV": {"HSE06": -0.11}}, {"fermi_level": "the conduction band's bottom", "reaction": "B_Al(0) + B_Al(0) + 2 e⁻ → B_Al–B_Al(-2)", "binding_eV": {"HSE06": 0.83}}], "between_neutral_defects_in_HSE06": {"binding_eV": {"HSE06": -0.11}, "with_their_carriers_in_the_crystal": []}, "further_apart_in_r2SCAN": {"charge": 0, "about": "Some pairings beyond nearest neighbours, on the nearest pair's kinds of site, each relaxed once at its spin, with no search. A negative energy means that it's bound more strongly.", "pairings": [{"sites_apart_Å": 4.37, "energy_above_the_nearest_pair_eV": {"r2SCAN": -0.13}}, {"sites_apart_Å": 4.37, "energy_above_the_nearest_pair_eV": {"r2SCAN": -0.12}}, {"sites_apart_Å": 4.37, "energy_above_the_nearest_pair_eV": {"r2SCAN": -0.11}}]}}, "stable_charges_in_HSE06": [1, 0, -2], "charge_transition_levels": [{"transition": "(+1/0)", "above_valence_band_eV": {"HSE06": 1.33, "PBE0": 1.71, "r2SCAN": 0.82, "r2SCAN_in_the_large_cell": 0.78}, "below_conduction_band_in_HSE06_eV": 4.27}, {"transition": "(0/-2)", "above_valence_band_eV": {"HSE06": 5.13, "PBE0": 5.5, "r2SCAN": 4.53, "r2SCAN_in_the_large_cell": 4.47}, "below_conduction_band_in_HSE06_eV": 0.47}], "levels_of_metastable_charges_between": [{"transition": "(0/-1)", "above_valence_band_eV": {"HSE06": 5.52, "r2SCAN": 4.85}, "below_conduction_band_in_HSE06_eV": 0.08}, {"transition": "(-1/-2)", "above_valence_band_eV": {"HSE06": 4.74, "r2SCAN": 4.2}, "below_conduction_band_in_HSE06_eV": 0.86}], "parts_alone": {"B_Al": {"stable_charges_in_HSE06": [1, 0], "charge_transition_levels": [{"transition": "(+1/0)", "above_valence_band_eV": {"HSE06": 0.54, "PBE0": 0.92, "r2SCAN": 0.04, "r2SCAN_in_the_large_cell": 0.04}, "below_conduction_band_in_HSE06_eV": 5.06}]}}, "states": [{"method": "HSE06", "charge": 2, "stable_for_fermi_levels_eV": null, "net_spin_μB": 2, "structure": "One B lies 0.53 Å from a 4-fold site of Al, with 3 N at 1.52 Å. One B lies 0.53 Å from a 4-fold site of Al, with 3 N at 1.50 to 1.51 Å. Those two atoms are 3.77 Å apart. Its largest moments, in μB, are 0.82 on N and 0.78 on N.", "energy_eV": {"HSE06": 767.338}, "of_which_Kumagai_Oba_correction_eV": 0.599}, {"method": "HSE06", "charge": 1, "stable_for_fermi_levels_eV": [0.0, 1.33], "net_spin_μB": 1, "structure": "One B lies 0.53 Å from a 4-fold site of Al, with 3 N at 1.52 Å. One B lies on a 4-fold site of Al, with 4 N at 1.60 to 1.66 Å. Those two atoms are 3.64 Å apart. Its largest moments, in μB, are 0.80 on N.", "energy_eV": {"HSE06": 767.32}, "of_which_Kumagai_Oba_correction_eV": 0.103, "nearest_atoms": ["B 1.01 1.51 0.08", "B -1.01 -1.51 -0.08", "N 1.97 0.55 -0.59", "N 0.66 1.30 1.54", "N 0.65 2.83 -0.59", "N -1.23 -0.06 -0.70", "N -0.97 -1.44 1.57", "N 0.37 -2.23 -0.62", "N -2.38 -2.27 -0.63"], "next_state_found": {"method": "HSE06", "higher_by_eV": {"HSE06": 0.12}, "net_spin_μB": 1, "structure": "One B lies 0.50 Å from a 4-fold site of Al, with 3 N at 1.52 to 1.53 Å. One B lies on a 4-fold site of Al, with 4 N at 1.60 to 1.65 Å. Those two atoms are 3.59 Å apart. Its largest moments, in μB, are 0.78 on N."}}, {"method": "HSE06", "charge": 0, "stable_for_fermi_levels_eV": [1.33, 5.13], "net_spin_μB": 0, "structure": "One B lies on a 4-fold site of Al, with 4 N at 1.62 to 1.73 Å. One B lies on a 4-fold site of Al, with 4 N at 1.65 to 1.73 Å. Those two atoms are 2.96 Å apart.", "energy_eV": {"HSE06": 768.652}, "of_which_Kumagai_Oba_correction_eV": 0, "nearest_atoms": ["B 0.74 0.43 -1.20", "B -0.74 -0.43 1.20", "N -0.56 -0.32 -1.80", "N -0.74 -2.01 0.71", "N -2.11 0.36 0.71", "N -0.72 -0.42 2.89", "N 0.80 2.03 -1.74", "N 2.16 -0.32 -1.74", "N 0.63 0.36 0.52"], "next_state_found": {"method": "HSE06", "higher_by_eV": {"HSE06": 0.04}, "net_spin_μB": 0, "structure": "One B lies on a 4-fold site of Al, with 4 N at 1.63 to 1.76 Å. One B lies on a 4-fold site of Al, with 4 N at 1.63 to 1.76 Å. Those two atoms are 3.02 Å apart."}}, {"method": "HSE06", "charge": -1, "stable_for_fermi_levels_eV": null, "net_spin_μB": 1, "structure": "One B lies 0.74 Å from a 4-fold site of Al, with 3 N at 1.58 to 1.59 Å. One B lies on a 4-fold site of Al, with 4 N at 1.52 to 1.72 Å. Those two atoms are 3.79 Å apart. Its largest moments, in μB, are 0.47 on B.", "energy_eV": {"HSE06": 774.172}, "of_which_Kumagai_Oba_correction_eV": 0.296}, {"method": "HSE06", "charge": -2, "stable_for_fermi_levels_eV": [5.13, 5.6], "net_spin_μB": 0, "structure": "One B lies 0.88 Å from a 4-fold site of Al, with 3 N at 1.62 to 1.64 Å, 1 B at 1.72 Å and 1 Al at 2.31 Å. One B lies 0.88 Å from a 4-fold site of Al, with 3 N at 1.62 to 1.64 Å, 1 B at 1.72 Å and 1 Al at 2.31 Å. Those two atoms are 1.72 Å apart.", "energy_eV": {"HSE06": 778.908}, "of_which_Kumagai_Oba_correction_eV": 0.998, "nearest_atoms": ["B -0.86 0.00 0.00", "B 0.86 0.00 0.00", "N 0.00 -1.14 -0.77", "N -1.55 1.23 -0.82", "N 1.55 1.23 -0.82", "N -1.49 -0.37 1.46", "N 1.49 -0.37 1.46", "Al 0.00 2.13 -0.22"]}], "search": {"charges_tried": [-4, -3, -2, -1, 0, 1, 2, 3, 4], "r2SCAN_relaxations_in_the_small_cell": 602, "r2SCAN_relaxations_in_the_main_cell": 65, "HSE06_relaxations": 21}, "host_crystal": {"lattice": "relaxed in r²SCAN", "primitive_cell_Å": ["3.1066 0.0000 0.0000", "-1.5533 2.6904 0.0000", "0.0000 0.0000 4.9785"], "atoms_Å": ["Al 0.0000 1.7936 0.0010", "Al 1.5533 0.8968 2.4902", "N 0.0000 1.7936 1.9008", "N 1.5533 0.8968 4.3900"], "static_permittivity_in_r2SCAN_xx_yy_zz": [7.7, 7.7, 9.1], "supercells": {"small": {"atoms": 72, "nearest_image_Å": 9.6}, "main": {"atoms": 160, "nearest_image_Å": 12.4, "matrix": [[-4, 0, 0], [1, -2, 2], [2, 5, 0]], "k_point": [0.188, 0.145, 0.25]}, "large": {"atoms": 320, "nearest_image_Å": 15.9}}}, "notes_on_the_results": {"notes_with_values_in_HSE06_unless_they_name_another_method": ["B_Al–B_Al(-2) has more electrons than such parts usually hold, near the conduction band, so some may be the host's own.", "B_Al–B_Al(+3) has a state in which atoms of the host have joined or left their sites to take the further holes, which isn't counted. It would lie under the less positive charges for a Fermi level below 0.23 eV.", "B_Al–B_Al(+4) has a state in which atoms of the host have joined or left their sites to take the further holes, which isn't counted. It would lie under the less positive charges for a Fermi level below 0.09 eV."]}, "run_times": ["search of many r²SCAN relaxations, four at a time, in the small cell, 10 runs (72 atoms): 435 to 1,346 s each on 16 vCPUs (AMD EPYC).", "r²SCAN relaxation, in the main cell, 69 runs: 26 to 215 s each on 8 vCPUs (AMD EPYC).", "HSE06 band edges, in the primitive cell (4 atoms): 8 s on 32 vCPUs (AMD EPYC).", "r²SCAN band edges, in the primitive cell, 2 runs (4 atoms): 6 to 10 s each on 32 vCPUs (AMD EPYC).", "HSE06 relaxation, in the main cell, 22 runs: 5 to 12 s each on one H100.", "r²SCAN relaxation, in the large cell: 29 s on 32 vCPUs (AMD EPYC).", "r²SCAN relaxation, in the large cell, 4 runs: 4 to 6 s each on one H100.", "PBE0 relaxation, in the main cell, 5 runs: 4 to 7 s each on one H100.", "PBE0 band edges, in the primitive cell (4 atoms): 9 s on 32 vCPUs (AMD EPYC)."]}